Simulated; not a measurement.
{"formula": "La8Al", "space_group": "I4/mmm", "property": "orbital make-up of the electronic states", "method": {"name": "r²SCAN, with Löwdin's projections of the states", "program": "our DFT code", "known_error": "In our tests on 61 crystals, our DFT code and VASP agreed within 0.05 eV on a centre and 1 point on a share nine times in ten, but another choice of orbitals often changes a share by 10 to 60% of itself, and typically moves a centre by 0.1 eV, or by 0.3 for an early metal's d and 0.7 for a metal's p."}, "notes": ["Our DFT code projects the states on free atoms' orbitals, made orthogonal by Löwdin's method, and our own script averages over energy, so counts and shares are approximate.", "A shell's centre is the mean energy of the middle 80% of its filled states, over all its element's atoms, and its marks are the means around their 10% and 90% points. Its count includes its share of the bonds, so a formally empty shell has one too.", "Energies are from the Fermi level, and states are counted down to −12 eV, or −17 for La 5d and Al 3p. A shell may have gaps between its marks, so its centre is a mean and needn't be a level. Weight in a distant band can pull a mark far out, and the centre too.", "Densities of states are of both spins, and are converged to about 5%, except beside narrow peaks and in dips. Those at the Fermi level are averaged over about 0.1 eV, so beside a steep edge they take in its tail.", "The rest of the states lies in shells that aren't named, such as most elements' outer s, or in no orbital, as between the atoms. Most metals' empty p shells aren't projected on, so their neighbours' counts and shares take in part of that weight.", "The d shell of La is wide enough to take in part of the neighbours' states, so its weight in the filled states and at the Fermi level can be too high.", "The f shell of La is empty in the free atom, so its count is mixed in from other states, and its weight in the filled states and at the Fermi level depends much on the projection."], "values": {"filled_shells": {"La 5d": {"electrons_per_atom": 2.3, "centre_eV": -0.97, "lower_mark_eV": -2.2, "upper_mark_eV": -0.2}, "La 4f": {"electrons_per_atom": 0.1, "centre_eV": -0.61, "lower_mark_eV": -1.5, "upper_mark_eV": -0.1}, "Al 3p": {"electrons_per_atom": 1.9, "centre_eV": -1.38, "lower_mark_eV": -2.0, "upper_mark_eV": -0.4}}, "states_at_the_fermi_level_per_eV_per_atom": 1.27, "mean_states_per_eV_per_atom_in_ranges_from_the_fermi_level": {"−1.5 to 0 eV": 1.4, "−0.3 to 0 eV": 1.44, "0 to 0.3 eV": 1.39, "0 to 1.5 eV": 1.55}, "shares_at_the_fermi_level_percent": {"La 5d": 78, "La 4f": 9, "Al 3p": 4, "the rest": 9}, "states_at_the_fermi_level_per_eV_per_atom_of_its_element": {"La 5d": 1.11, "La 4f": 0.14, "Al 3p": 0.44}}, "structure": {"cell": {"a": 11.047, "c": 5.029}, "sites": [["La", "8h", 0.3351, 0.3351, 0], ["La", "8i", 0.3088, 0, 0], ["Al", "2a", 0, 0, 0]], "relaxed_in": "r²SCAN", "starting_structure": "a calculated one from the Alexandria database"}, "ground_state": {"method": "r²SCAN", "program": "our DFT code", "energy_above_hull_meV_per_atom": 66, "magnetic_order": "none"}, "notes_on_the_results": {"notes": ["Within 1.5 eV of the Fermi level the density of states, per eV and atom and averaged over about 0.1 eV, is highest (2.05) at +1.00 eV. Within 1.5 eV of the Fermi level it is lowest (1.26) at −0.40 eV."]}, "run_times": {"this_property": ["Our DFT code, r²SCAN single point with density of states (9 atoms, 8×8×8 k-mesh, 14×14×14 k-mesh for the density of states): 58 s on 16 vCPUs (AMD EPYC)."]}}